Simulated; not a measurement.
{"material": "a (001) superlattice of rutile TiO₂ and ZrO₂, with 1 and 1 planes of cations in turn, stress-free", "wanted": "its permittivity, soft modes and gap, as a capacitor's dielectric", "series": ["a (001) superlattice of rutile TiO₂ and another oxide, with 1 and 1 planes of cations in turn, stress-free: that oxide changes", "a (hkl) superlattice of rutile TiO₂ and ZrO₂, with 1 and 1 planes of cations in turn, stress-free: the layers' plane changes", "a (001) superlattice of rutile TiO₂ and ZrO₂, stress-free: the number of planes of each changes"], "method": "Plane-wave PAW DFT in VASP 6.6.1 (a patched build, r10 and r13), at 0 K and without spin, in a neutral periodic cell, Ti₄Zr₄O₁₆. It has a cutoff of 600 eV, mostly the GW potentials, a correction for Pulay stress, and 16 k-points, moved a quarter of a step off Γ. The learned potential PET-MAD searched for distortions from 34 shaken starts, and PBEsol relaxed its lowest 2 minima and went on from the lowest. Each functional relaxed the atoms and the lattice itself, and went on downhill wherever a vibration at Γ was unstable, alone or with a strain, whose stiffness was taken from the learned potential. So only distortions with this cell's period were tried. Force constants are by central differences: along all 69 directions in PBEsol, and along the soft and polar ones (12 in r²SCAN+rVV10 and 12 in the LDA) in the others, with PBEsol's between the rest. Optical permittivities and Born charges are by perturbation theory, which VASP doesn't have for meta-GGAs. So each permittivity that is labelled r²SCAN+rVV10 has that functional's structure and forces, but PBEsol's optical part and Born charges on that structure. For fields of 1 MV/cm, the atoms are relaxed at fixed strain under the field's forces on their zero-field Born charges, with the symmetry that the field leaves. Gaps are on a finer mesh through Γ. A hybrid's is for the r²SCAN+rVV10 structure, as PBEsol's gap there plus the hybrid's change from it on a coarse mesh. The dielectric-dependent hybrid is PBE0 with its share of exact exchange set to 1 over PBEsol's mean optical permittivity there. In the LDA the force constants and the relaxations in a field have a real-space grid twice as fine as the structure's, since the force on Zr is sensitive to it.", "definitions": "Permittivities are relative and at fixed strain, for one domain with classical ions at 0 K, and have no part from moving walls, hopping defects or carriers. a, b and c are the conventional axes of the ideal rutile structure, as this cell deforms them. Where it shears them, values along a, b and c are along the three perpendicular directions that lie nearest to them. A mean is a third of the trace. A numerical range is for every force constant being 0.1 eV/Å² stiffer or softer, and a permittivity is given as over a value where a direction that carries a dipole is too flat to resolve. The permittivity between two fields is the change in electric displacement over the change in field, each applied to the relaxed cell. An axis's soft mode is the lowest transverse vibration that gives at least a tenth of the ions' permittivity along it, or else the one that gives most. Where several give about a tenth, a slight change in the forces can change which that is. A negative frequency is an imaginary one. A polar distortion is one that allows a polarisation which the ions on their ideal sites wouldn't, and may be only a dopant's off-centring. Shifts are from the nearest ideal sites, less the anions' mean shift. Their polarisation has no part from the electrons, and includes that of the atoms that move around a dopant or vacancy, which isn't ferroelectricity. Space groups hold within 0.012 Å, and coordinations are Hoppe's effective ones. A cell's framework is the bonds of the cations on Ti's sites, up to 1.3 times each one's mean length. The cell counts as its phase while it keeps most of the ideal framework's bonds, gains few others, and keeps roughly its shape, so it may be tilted, distorted, or rebuilt around a dopant.", "known_errors": ["Against measurements, where the first method is judged by marks that were set beforehand. In these checks alone, a cell with any polar distortion counts as having a 1/ε of 0, since none of the measured crystals is ferroelectric.", "1/ε of rutile, anatase, SnO₂ and GeO₂ at room temperature, in r²SCAN+rVV10, PBEsol and the LDA: 7 values are off by a mean 27%, 31% and 21%, or with signs −23%, −31% and −19% (mark 20%). That misses.", "1/ε of rutile, titanates and BaZrO₃ under 50 K, in r²SCAN+rVV10, PBEsol and the LDA: 6 values are off by a mean 32%, 49% and 31%, or with signs −27%, −49% and −2.7% (mark 20%). That misses.", "1/ε between undoped oxides or their axes, in r²SCAN+rVV10, PBEsol and the LDA: 20 changes are off by 23%, 24% and 26% of their mean size (mark 50%); the sign is right in 20, 20 and 20 of 20 (mark 80%). That passes. Scored again afterwards, with each polar cell's own permittivity: 20 changes are off by 24%, 26% and 26% of their mean size; the sign is right in 20, 19 and 20 of 20.", "SrTiO₃'s permittivity between ±1 MV/cm at room temperature, from a fit that is probably extrapolated, and which of two directions in rutile a field lowers more, in r²SCAN+rVV10, PBEsol and the LDA: 1 value is off by 39%, 54% and 17%, or with signs 39%, 54% and 17% (mark 30%); the sign is right in 1, 1 and 1 of 1 (mark 100%). That misses.", "Undoped oxides' soft modes at room temperature, in r²SCAN+rVV10, PBEsol and the LDA: 11 values are off by a mean 17%, 27% and 15%, or with signs −14%, −27% and −9% (mark 15%). That misses.", "Undoped oxides' lattice constants at room temperature, in r²SCAN+rVV10, PBEsol and the LDA: 12 values are off by a mean 0.2%, 0.3% and 1.2%, or with signs −0.2%, −0.3% and −1.2% (mark 0.5%). That passes.", "Undoped oxides' optical permittivity, which for the first method is PBEsol's on its structure, in r²SCAN+rVV10, PBEsol and the LDA: 7 values are off by a mean 15%, 16% and 15%, or with signs 15%, 16% and 15% (mark 10%). That misses.", "Undoped oxides' gaps, mostly optical ones, in HSE06, the dielectric-dependent hybrid, r²SCAN+rVV10, PBEsol and the LDA: 18 values are off by a mean 8%, 6%, 29%, 42% and 40%, or with signs −2.6%, 3.0%, −29%, −42% and −40% (mark 10%); 11 changes are off by 38%, 20%, 38%, 48% and 43% of their mean size (mark 50%); the sign is right in 10, 11, 10, 9 and 10 of 11 (mark 80%). That passes.", "No superlattice has a check against measurements.", "Undoped rutile TiO₂ is much too soft here. Its permittivity in r²SCAN+rVV10 is about 270 along a and 440 along c, against a measured 90 and 167 at room temperature, and 115 and 251 at 4 K (Samara and Peercy). So it probably turns polar too readily with strain or dopants. In PBEsol even the stress-free crystal distorts, by its vibration at (½, ½, ¼), which the real one doesn't.", "A ferroelectric cell's permittivity is that of one frozen domain. So a dopant or strain that makes it more polar can lower it here, and yet raise it at room temperature, by bringing the Curie point nearer. No such permittivity has a check against measurements.", "A finer k-mesh moved a soft mode's force constant by up to 0.1 eV/Å² in rutile, anatase and SrTiO₃, which is about 3% of a permittivity of 100, and 30% of one of 1,000. Equivalent axes can differ by as much. Four cases were repeated whole on finer meshes, which moved their gaps by under 1%.", "In the first 63 repeats in Quantum ESPRESSO, with other potentials, PBEsol's 1/ε differed by a median 3%. Soft crystals differed more: KTaO₃'s permittivity was about 330 here and 2,500 there, and BaO's 109 and 75.", "The learned potential slightly favours polar forms. Of the first 135 cells that were searched again from another seed, two ended lower, by 1 and 4 meV per formula unit. "], "doubts": ["Some of these results are doubtful; see the notes after them."], "static_permittivity_normal_to_the_layers": {"r²SCAN+rVV10": 44.6, "PBEsol": 42.5, "LDA": 45.6}, "static_permittivity_along_a_b_c": {"r²SCAN+rVV10": [42.2, 42.2, 44.6], "PBEsol": [42.2, 42.2, 42.5], "LDA": [41.5, 41.5, 45.6]}, "mean_static_permittivity": {"r²SCAN+rVV10": 43.0, "PBEsol": 42.3, "LDA": 42.9}, "optical_permittivity_along_a_b_c": {"PBEsol on the r²SCAN+rVV10 structure": [5.78, 5.78, 6.11], "PBEsol": [5.7, 5.7, 6.06], "LDA": [5.82, 5.82, 6.21]}, "normal to the layers": {"static_permittivity's_numerical_range": {"r²SCAN+rVV10": [41.5, 50.3], "PBEsol": [41.1, 44.3], "LDA": [43.3, 48.8]}, "permittivity_between_fields_of_±1_MV_per_cm": {"r²SCAN+rVV10": 47.8, "PBEsol": 42.9, "LDA": 47.3}, "polarisation_gained_in_each_field_uC_per_cm2": {"r²SCAN+rVV10": [4.28, 4.01], "PBEsol": [3.57, 3.85], "LDA": [3.96, 4.25]}, "energy_stored_in_each_field_J_per_cm3": {"r²SCAN+rVV10": [1.54, 2.01], "PBEsol": [1.77, 1.95], "LDA": [1.97, 2.18]}}, "soft_mode_along_a_b_c_per_cm": {"r²SCAN+rVV10": [185, 185, 42], "PBEsol": [177, 177, 61], "LDA": [182, 182, 50]}, "its_share_of_the_ions'_permittivity": {"r²SCAN+rVV10": [0.41, 0.41, 0.31], "PBEsol": [0.35, 0.35, 0.22], "LDA": [0.41, 0.41, 0.25]}, "the_cell's_lowest_and_highest_optical_vibration_per_cm": {"PBEsol": [61, 800]}, "gap_eV": {"r²SCAN+rVV10": 3.01, "PBEsol": 2.62, "LDA": 2.54, "HSE06": 4.21, "dielectric-dependent hybrid": 4.2}, "dielectric-dependent_hybrid's_share_of_exact_exchange": 0.17, "space_group": {"r²SCAN+rVV10": "Cmc2_1, with a polar distortion", "PBEsol": "Cmc2_1, with a polar distortion", "LDA": "Cmc2_1, with a polar distortion"}, "a_b_c_A": {"r²SCAN+rVV10": [4.718, 4.718, 3.155], "PBEsol": [4.722, 4.722, 3.147], "LDA": [4.681, 4.681, 3.119]}, "angles_deg": {"r²SCAN+rVV10": [90.0, 90.0, 91.6], "PBEsol": [90.0, 90.0, 91.7], "LDA": [90.0, 90.0, 91.4]}, "volume_per_formula_unit_A3": {"r²SCAN+rVV10": 35.1, "PBEsol": 35.06, "LDA": 34.16}, "mean_polar_shift_of_Ti_along_a_b_c_A": {"r²SCAN+rVV10": [0.0, 0.0, 0.231], "PBEsol": [0.0, 0.0, 0.239], "LDA": [0.0, 0.0, 0.212]}, "polarisation_of_the_ions'_shifts_by_formal_charges_uC_per_cm2": {"r²SCAN+rVV10": 22.5, "PBEsol": 23.5, "LDA": 21.0}, "what_explains_them_in_r²SCAN+rVV10": {"by_element": {"Zr": {"mean_bond_A": 2.088, "shortest_bond_A": 2.073, "coordination": 6.0, "largest_shift_A": 0.06, "mean_PBEsol_born_charge_along_a_b_c_e": [6.06, 6.06, 6.44]}, "Ti": {"mean_bond_A": 1.922, "shortest_bond_A": 1.808, "coordination": 4.9, "largest_shift_A": 0.24, "mean_PBEsol_born_charge_along_a_b_c_e": [5.44, 5.44, 5.85]}, "O": {"largest_shift_A": 0.08, "mean_PBEsol_born_charge_along_a_b_c_e": [-2.87, -2.87, -3.07]}}, "framework's_bonds": {"ideal": 48, "lost": 0, "new": 0}, "valence_edge": {"over_the_mean_potential_at_the_oxygen_cores_eV": 122.43, "elements'_shares": {"O": 0.99}}, "conduction_edge": {"over_the_mean_potential_at_the_oxygen_cores_eV": 125.44, "elements'_shares": {"Ti": 0.8, "Zr": 0.13, "O": 0.07}}}, "changes": {"from": "rutile TiO₂, stress-free", "1000 over the mean static permittivity": {"r²SCAN+rVV10": 20.2, "PBEsol": 21.5, "LDA": 19.2, "methods_agree_on_the_sign": "yes"}, "the gap, in eV": {"r²SCAN+rVV10": 0.8, "PBEsol": 0.75, "LDA": 0.7, "HSE06": 0.81, "dielectric-dependent hybrid": 1.2, "methods_agree_on_the_sign": "yes"}}, "r²SCAN+rVV10_structure": {"cell_A": [[4.652, 4.652, 0.0], [4.782, -4.782, 0.0], [-4.717, 0.065, -6.31]], "fractional_positions": {"Zr": "0.3770 0.8852 0.7540; 0.1270 0.6188 0.2540; 0.8770 0.3852 0.7540; 0.6270 0.1188 0.2540", "Ti": "0.2350 0.2248 0.4700; 0.9850 0.9952 0.9700; 0.7350 0.7248 0.4700; 0.4850 0.4952 0.9700", "O": "0.3771 0.1937 0.7541; 0.3806 0.5739 0.7613; 0.0469 0.7519 0.5053; 0.4585 0.7519 0.5053; 0.1271 0.3104 0.2541; 0.1306 0.9373 0.2613; 0.2085 0.5035 0.0053; 0.8806 0.0739 0.7613; 0.8771 0.6937 0.7541; 0.5469 0.2519 0.5053; 0.9585 0.2519 0.5053; 0.6306 0.4373 0.2613; 0.2969 0.0035 0.0053; 0.7085 0.0035 0.0053; 0.6271 0.8104 0.2541; 0.7969 0.5035 0.0053"}}, "notes_on_the_results": {"doubts": ["In r²SCAN+rVV10, PBEsol and the LDA the cell is polar, so its permittivity may be a frozen ferroelectric's, and far from that at room temperature."]}, "run_times": ["a search with the learned potential PET-MAD (24 atoms): 93 s on 16 vCPUs (AMD EPYC).", "PBEsol relaxation in VASP, 3 runs (24 atoms): 160 to 475 s each on 16 vCPUs (AMD EPYC, Intel Xeon).", "PBEsol forces on displaced atoms in VASP, 3 runs (24 atoms): 652 to 1,030 s each on 16 vCPUs (AMD EPYC, Intel Xeon).", "r²SCAN+rVV10 relaxation in VASP, 2 runs (24 atoms): 829 to 1,552 s each on 16 vCPUs (AMD EPYC).", "PBEsol permittivity and Born charges by perturbation theory in VASP, 2 runs (24 atoms): 1,309 to 1,488 s each on 16 vCPUs (AMD EPYC).", "r²SCAN+rVV10 forces on displaced atoms in VASP, 3 runs (24 atoms): 825 to 1,136 s each on 16 vCPUs (AMD EPYC, Intel Xeon).", "LDA relaxation in VASP (24 atoms): 323 s on 16 vCPUs (AMD EPYC).", "LDA forces on displaced atoms in VASP, 2 runs (24 atoms): 578 to 909 s each on 16 vCPUs (AMD EPYC, Intel Xeon).", "r²SCAN+rVV10 relaxation under constant forces in VASP, 7 runs (24 atoms): 1,069 to 1,564 s each on 16 vCPUs (AMD EPYC, Intel Xeon).", "r²SCAN+rVV10 levels on a fine mesh in VASP (24 atoms): 985 s on 16 vCPUs (AMD EPYC).", "PBEsol relaxation under constant forces in VASP, 2 runs (24 atoms): 328 to 420 s each on 16 vCPUs (AMD EPYC, Intel Xeon).", "PBEsol levels on a fine mesh in VASP, 2 runs (24 atoms): 266 to 298 s each on 16 vCPUs (AMD EPYC).", "LDA permittivity and Born charges by perturbation theory in VASP (24 atoms): 1,524 s on 16 vCPUs (AMD EPYC).", "LDA relaxation under constant forces in VASP, 2 runs (24 atoms): 298 to 888 s each on 16 vCPUs (Intel Xeon).", "LDA levels on a fine mesh in VASP (24 atoms): 374 s on 16 vCPUs (AMD EPYC).", "HSE06 single point in VASP (24 atoms): 828 s on 32 vCPUs (AMD EPYC).", "dielectric-dependent hybrid single point in VASP (24 atoms): 386 s on 32 vCPUs (Intel Xeon)."]}